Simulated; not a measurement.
{"material": "amorphous Ga₀.₉Be₀.₁O₁.₀₅N₀.₂₆ on GaN", "family": "amorphous insulators on GaN and silicon carbide", "design": {"channel": "GaN", "host": "Ga", "guest": "Be", "share": 0.1, "nitrogen": 0.2}, "what": "one cell of amorphous Ga₀.₉Be₀.₁O₁.₀₅N₀.₂₆", "formula": "Be6Ga51N15O60", "method": "Quenched from the melt with the learned potential PET-MAD, which also gave the vibrations, and relaxed with its cell in r²SCAN (our DFT code). The gap with vibrations is from one snapshot, so its difference from the gap at rest is noisy. A gap is at Γ. It passes over one filled level for every 20 anions, and up to as many empty ones that are spread over fewer than ten atoms. The optical permittivity is from r²SCAN in VASP.", "check_against_measurements": {"summary": "Barriers for holes were compared with 18 photoemission values from three groups, mostly of simple oxides on GaN. A change of insulator within one group's values was 0.63 eV off, against 1.03 eV for predicting no change, but among the metal oxides alone it was hardly better than predicting no change. Barriers for electrons failed the same check (1.6 eV off, no better than no change), and oxynitrides, the interface's own dipole and the other properties are unchecked.", "properties": {"barrier for holes": {"bar": "missed, with an error in a change of 0.63 eV, where 0.5 was allowed and predicting no change gives 1.03", "least_change_taken_as_resolved": "0.65 eV"}}, "failed": {"barrier for electrons": "an error in a change of 1.63 eV, against a bar of 0.50 and 1.60 for predicting no change"}}, "known_limit": "Against 12 measured cases on GaN and SiC, ten of this method's conduction edges were within about 0.8 eV, as often high as low. MgO's was about 3 eV too low, and that of an oxide of Al and Ti 1.5 eV too high. So a change in the barrier for electrons between insulators was no better than predicting none.", "caveats": ["By our own rule, a cell is partly crystallised if its cations' strongest Bragg peak is over half a perfect crystal's. Glassy ones have 0.15 to 0.4 of it, and some lie between.", "The hybrid's gaps of these glasses can miss those of real films by about 2 eV either way. Silica's is 9.9 eV against a measured 8.9 (Afanas'ev and Stesmans, 2000), and MgO's barriers on GaN are 2.3 eV for holes and 0.1 for electrons, against a measured 1.2 and 2.8 (Supardan and colleagues, 2019)."], "quench_ps": 14.7, "partly_crystallised": false, "density_g_cm3": 4.662, "optical_permittivity_zz": 3.569, "gap_ev": {"r2scan": 2.207, "hse06": 3.244, "dielectric_dependent_pbe0": 4.248, "dielectric_dependent_pbe0_with_vibrations": 4.126}, "cations": {"Be": {"anions_around": 3.5, "median_bond_angstrom": 1.627}, "Ga": {"anions_around": 4.137, "median_bond_angstrom": 1.889}}, "largest_force_left_ev_angstrom": 0.037, "structure_from_learned_potential": {"lattice_angstrom": [[11.967, 0.0, 0.0], [0.0, 11.967, 0.0], [0.0, 0.0, 11.967]], "sites_fractional": [["O", 0.6623, 0.5599, 0.3917], ["O", 0.7387, 0.6135, 0.129], ["O", 0.1959, 0.9932, 0.8516], ["Ga", 0.6414, 0.4222, 0.7838], ["Ga", 0.771, 0.4482, 0.3696], ["Ga", 0.5198, 0.7625, 0.9231], ["O", 0.3238, 0.01, 0.0515], ["N", 0.0127, 0.1636, 0.4047], ["Ga", 0.1342, 0.9275, 0.7154], ["O", 0.9073, 0.9742, 0.2848], ["Be", 0.2613, 0.5129, 0.8304], ["Ga", 0.4963, 0.2272, 0.5941], ["O", 0.5824, 0.9699, 0.6335], ["Be", 0.4409, 0.3139, 0.3765], ["Ga", 0.0522, 0.6808, 0.6778], ["O", 0.9675, 0.9742, 0.5022], ["Ga", 0.8645, 0.0513, 0.7866], ["Ga", 0.3375, 0.6526, 0.2113], ["O", 0.8333, 0.4116, 0.2296], ["Ga", 0.5109, 0.8457, 0.5617], ["Ga", 0.3071, 0.3226, 0.7709], ["Ga", 0.179, 0.0674, 0.0935], ["O", 0.4846, 0.3964, 0.2886], ["Ga", 0.2839, 0.2698, 0.5435], ["O", 0.4464, 0.1444, 0.2405], ["O", 0.006, 0.747, 0.548], ["Ga", 0.4387, 0.1121, 0.0813], ["O", 0.3155, 0.2855, 0.3931], ["O", 0.6178, 0.8072, 0.803], ["O", 0.5776, 0.2977, 0.8571], ["O", 0.056, 0.5519, 0.5936], ["O", 0.3934, 0.8371, 0.6585], ["O", 0.1814, 0.416, 0.776], ["O", 0.729, 0.4934, 0.8979], ["N", 0.9433, 0.5836, 0.9838], ["Ga", 0.8934, 0.8496, 0.5425], ["O", 0.7512, 0.32, 0.4532], ["Ga", 0.8965, 0.6251, 0.1295], ["Ga", 0.9963, 0.2216, 0.9927], ["Ga", 0.6569, 0.5289, 0.0287], ["O", 0.468, 0.0112, 0.8686], ["O", 0.2565, 0.7359, 0.1238], ["Be", 0.9548, 0.4615, 0.2779], ["Ga", 0.1022, 0.0466, 0.468], ["N", 0.1956, 0.1827, 0.2016], ["O", 0.9179, 0.7085, 0.7598], ["O", 0.5849, 0.1426, 0.0549], ["N", 0.5686, 0.5309, 0.7033], ["O", 0.8219, 0.8198, 0.9167], ["Ga", 0.3329, 0.9949, 0.5159], ["O", 0.0176, 0.5458, 0.1925], ["Ga", 0.4687, 0.3544, 0.9566], ["O", 0.5713, 0.4089, 0.0658], ["N", 0.153, 0.1854, 0.9799], ["Ga", 0.7221, 0.9289, 0.9818], ["Ga", 0.6688, 0.1853, 0.9344], ["O", 0.7825, 0.2712, 0.9954], ["O", 0.8336, 0.7503, 0.4391], ["Ga", 0.785, 0.2671, 0.6031], ["O", 0.5284, 0.2495, 0.4421], ["O", 0.9306, 0.7762, 0.1557], ["Ga", 0.3068, 0.1534, 0.3059], ["O", 0.3172, 0.5849, 0.7229], ["N", 0.9411, 0.2006, 0.1488], ["Ga", 0.8148, 0.8644, 0.2249], ["N", 0.7327, 0.0747, 0.4346], ["O", 0.7987, 0.5615, 0.5901], ["O", 0.1868, 0.9888, 0.5883], ["Ga", 0.323, 0.7361, 0.7416], ["Ga", 0.8832, 0.0684, 0.4063], ["O", 0.2405, 0.0429, 0.3938], ["O", 0.3695, 0.1357, 0.5689], ["Ga", 0.778, 0.7935, 0.7698], ["Ga", 0.5849, 0.9682, 0.7867], ["O", 0.7638, 0.3724, 0.7095], ["Ga", 0.8002, 0.281, 0.149], ["N", 0.3963, 0.2681, 0.0636], ["Ga", 0.8814, 0.4616, 0.899], ["O", 0.5961, 0.85, 0.0321], ["Ga", 0.0654, 0.4187, 0.676], ["O", 0.7966, 0.9713, 0.1056], ["Ga", 0.3413, 0.9427, 0.9079], ["Ga", 0.505, 0.5355, 0.3505], ["Ga", 0.1558, 0.4753, 0.2553], ["N", 0.057, 0.3755, 0.3248], ["O", 0.1398, 0.3072, 0.575], ["O", 0.6157, 0.7357, 0.5287], ["O", 0.9024, 0.5289, 0.3828], ["Ga", 0.0816, 0.499, 0.0115], ["O", 0.9472, 0.0944, 0.9129], ["N", 0.7137, 0.0394, 0.8607], ["O", 0.4359, 0.911, 0.4488], ["Be", 0.8524, 0.4591, 0.6623], ["Ga", 0.6358, 0.5824, 0.5733], ["O", 0.942, 0.4734, 0.7596], ["Ga", 0.2407, 0.2828, 0.0764], ["Ga", 0.69, 0.7282, 0.3913], ["O", 0.6697, 0.2534, 0.2357], ["N", 0.391, 0.3458, 0.6349], ["O", 0.6375, 0.192, 0.6345], ["Ga", 0.5279, 0.2923, 0.1717], ["O", 0.1917, 0.5789, 0.9254], ["Ga", 0.4271, 0.5013, 0.6421], ["N", 0.3562, 0.7827, 0.8958], ["O", 0.9301, 0.355, 0.5827], ["N", 0.6779, 0.8052, 0.2617], ["O", 0.9917, 0.9469, 0.7726], ["O", 0.4733, 0.5497, 0.4986], ["O", 0.2746, 0.5529, 0.3024], ["O", 0.5491, 0.6426, 0.0175], ["O", 0.8373, 0.1237, 0.6522], ["Ga", 0.919, 0.6196, 0.5022], ["Be", 0.207, 0.1337, 0.8678], ["Be", 0.033, 0.835, 0.0938], ["O", 0.1662, 0.7742, 0.7272], ["Ga", 0.6632, 0.2039, 0.3833], ["N", 0.0559, 0.971, 0.0912], ["O", 0.1829, 0.4249, 0.1064], ["Ga", 0.704, 0.0515, 0.5856], ["O", 0.4869, 0.6498, 0.2437], ["O", 0.9928, 0.3725, 0.9636], ["N", 0.0775, 0.7982, 0.9658], ["O", 0.7955, 0.8932, 0.6535], ["O", 0.3679, 0.4284, 0.8704], ["Ga", 0.0256, 0.3126, 0.4674], ["Ga", 0.9278, 0.0446, 0.1453], ["O", 0.2866, 0.1791, 0.7881], ["Ga", 0.2216, 0.7243, 0.9756], ["Ga", 0.6109, 0.728, 0.1456], ["Ga", 0.0468, 0.9575, 0.9268], ["Ga", 0.9535, 0.7215, 0.911], ["Ga", 0.0552, 0.2295, 0.2599]]}, "structure_after_r2scan": {"lattice_angstrom": [[11.609, 0.141, 0.152], [0.141, 11.989, 0.0], [0.152, 0.0, 12.236]], "sites_fractional": [["O", 0.6507, 0.5589, 0.4017], ["O", 0.7354, 0.6135, 0.126], ["O", 0.1978, 0.9948, 0.853], ["Ga", 0.6383, 0.4223, 0.7824], ["Ga", 0.7657, 0.4476, 0.3729], ["Ga", 0.5237, 0.7651, 0.9245], ["O", 0.3372, 0.0061, 0.0545], ["N", 0.0135, 0.1638, 0.4044], ["Ga", 0.1391, 0.9296, 0.7184], ["O", 0.9062, 0.975, 0.28], ["Be", 0.2628, 0.5143, 0.8362], ["Ga", 0.4985, 0.226, 0.5943], ["O", 0.5837, 0.9728, 0.6339], ["Be", 0.4315, 0.3189, 0.3855], ["Ga", 0.0542, 0.6836, 0.6736], ["O", 0.9676, 0.9683, 0.4907], ["Ga", 0.8722, 0.0619, 0.7854], ["Ga", 0.3306, 0.6589, 0.2071], ["O", 0.8266, 0.4101, 0.2327], ["Ga", 0.5154, 0.8474, 0.5691], ["Ga", 0.3036, 0.322, 0.7721], ["Ga", 0.1875, 0.063, 0.0943], ["O", 0.4725, 0.4029, 0.298], ["Ga", 0.2823, 0.2622, 0.5514], ["O", 0.4538, 0.1298, 0.2491], ["O", 0.0114, 0.7445, 0.5437], ["Ga", 0.4573, 0.1004, 0.0986], ["O", 0.3075, 0.2774, 0.3995], ["O", 0.6177, 0.8134, 0.8029], ["O", 0.58, 0.2967, 0.861], ["O", 0.0609, 0.5523, 0.5927], ["O", 0.3902, 0.8398, 0.6605], ["O", 0.181, 0.4258, 0.7771], ["O", 0.7259, 0.4923, 0.8949], ["N", 0.9439, 0.5877, 0.9795], ["Ga", 0.8933, 0.8454, 0.5337], ["O", 0.75, 0.3158, 0.4478], ["Ga", 0.8959, 0.6284, 0.1236], ["Ga", 0.0051, 0.2243, 0.9958], ["Ga", 0.6558, 0.5325, 0.0256], ["O", 0.4581, 0.0254, 0.8511], ["O", 0.2482, 0.7419, 0.1213], ["Be", 0.9503, 0.4593, 0.2738], ["Ga", 0.1022, 0.0451, 0.4703], ["N", 0.2021, 0.1754, 0.2038], ["O", 0.919, 0.7102, 0.7605], ["O", 0.601, 0.0887, 0.0355], ["N", 0.565, 0.5263, 0.6939], ["O", 0.82, 0.83, 0.917], ["Ga", 0.3359, 0.9918, 0.5194], ["O", 0.0153, 0.5374, 0.1825], ["Ga", 0.4711, 0.3521, 0.9633], ["O", 0.5654, 0.4181, 0.0701], ["N", 0.1673, 0.1834, 0.985], ["Ga", 0.7039, 0.9522, 0.9905], ["Ga", 0.6719, 0.1825, 0.9318], ["O", 0.7738, 0.27, 0.0031], ["O", 0.8345, 0.7448, 0.4366], ["Ga", 0.7859, 0.266, 0.5971], ["O", 0.5252, 0.2565, 0.4456], ["O", 0.9351, 0.7749, 0.1548], ["Ga", 0.3097, 0.1457, 0.3114], ["O", 0.3212, 0.586, 0.7344], ["N", 0.943, 0.2007, 0.1487], ["Ga", 0.8137, 0.8655, 0.222], ["N", 0.7299, 0.0738, 0.436], ["O", 0.8079, 0.5619, 0.5918], ["O", 0.1847, 0.9909, 0.591], ["Ga", 0.3269, 0.737, 0.7462], ["Ga", 0.8837, 0.067, 0.4007], ["O", 0.2444, 0.0359, 0.3978], ["O", 0.3736, 0.1311, 0.5713], ["Ga", 0.784, 0.8093, 0.7726], ["Ga", 0.5861, 0.9753, 0.7836], ["O", 0.7605, 0.3698, 0.704], ["Ga", 0.7979, 0.282, 0.1503], ["N", 0.4152, 0.258, 0.0736], ["Ga", 0.8867, 0.4681, 0.8959], ["O", 0.5908, 0.85, 0.0355], ["Ga", 0.0715, 0.4207, 0.6737], ["O", 0.7992, 0.969, 0.104], ["Ga", 0.3459, 0.9455, 0.9105], ["Ga", 0.4857, 0.5449, 0.3598], ["Ga", 0.1584, 0.4689, 0.2519], ["N", 0.0559, 0.373, 0.3211], ["O", 0.1351, 0.3104, 0.5737], ["O", 0.6163, 0.732, 0.5306], ["O", 0.9, 0.5291, 0.379], ["Ga", 0.0841, 0.4981, 0.0188], ["O", 0.9569, 0.106, 0.9077], ["N", 0.7193, 0.0431, 0.8527], ["O", 0.4446, 0.9073, 0.4534], ["Be", 0.8541, 0.4527, 0.6585], ["Ga", 0.6503, 0.5881, 0.5833], ["O", 0.9407, 0.4656, 0.756], ["Ga", 0.2511, 0.2744, 0.0829], ["Ga", 0.6876, 0.7239, 0.3899], ["O", 0.6613, 0.2492, 0.2328], ["N", 0.3892, 0.3435, 0.6374], ["O", 0.6415, 0.1899, 0.6342], ["Ga", 0.5219, 0.3133, 0.1812], ["O", 0.199, 0.5778, 0.9365], ["Ga", 0.4202, 0.5014, 0.6341], ["N", 0.3589, 0.7861, 0.8956], ["O", 0.9237, 0.3591, 0.5741], ["N", 0.677, 0.8008, 0.2622], ["O", 0.9909, 0.9485, 0.7749], ["O", 0.4252, 0.5559, 0.4943], ["O", 0.2692, 0.5577, 0.296], ["O", 0.5439, 0.6455, 0.0181], ["O", 0.8481, 0.125, 0.6485], ["Ga", 0.9282, 0.6153, 0.4981], ["Be", 0.2022, 0.1344, 0.8643], ["Be", 0.0369, 0.835, 0.0905], ["O", 0.1666, 0.7753, 0.7269], ["Ga", 0.659, 0.2018, 0.381], ["N", 0.0605, 0.9709, 0.0872], ["O", 0.1928, 0.4181, 0.1081], ["Ga", 0.7132, 0.048, 0.5867], ["O", 0.4818, 0.6526, 0.245], ["O", 0.9944, 0.3751, 0.9682], ["N", 0.0767, 0.8008, 0.9619], ["O", 0.7967, 0.8938, 0.6462], ["O", 0.3635, 0.4162, 0.8782], ["Ga", 0.0253, 0.3135, 0.4634], ["Ga", 0.9284, 0.045, 0.1445], ["O", 0.2462, 0.1877, 0.7653], ["Ga", 0.2234, 0.726, 0.9744], ["Ga", 0.607, 0.7294, 0.1471], ["Ga", 0.047, 0.9591, 0.9274], ["Ga", 0.9504, 0.7269, 0.9099], ["Ga", 0.0562, 0.2258, 0.2601]]}, "run_times": ["r²SCAN and HSE06 on the channel's crystal in our DFT code (4 atoms): 11 s on 16 vCPUs (Intel Xeon).", "melt, quench and vibrations of the glass with PET-MAD, 6 runs (132 atoms): 1,112 to 2,345 s each on 4 vCPUs (AMD EPYC, Intel Xeon).", "r²SCAN relaxation of the glass in our DFT code, 6 runs (132 atoms): 238 to 666 s each on 16 vCPUs (AMD EPYC).", "levels of the glass in our DFT code, once with HSE06 and twice with dielectric-dependent PBE0, 6 runs (132 atoms): 430 to 1,389 s each on 16 vCPUs (AMD EPYC, Intel Xeon).", "melt and quench of the insulator on the channel with PET-MAD, 10 runs (313 atoms): 888 to 1,749 s each on 16 vCPUs (AMD EPYC, Intel Xeon).", "r²SCAN relaxation of the stack in our DFT code, 10 runs (403 atoms): 403 to 1,010 s each on 16 vCPUs (AMD EPYC, Intel Xeon)."]}